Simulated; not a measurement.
{"formula": "Tl2PbGeCl6", "space_group": "C2/m", "property": "spin–orbit splittings at the band edges", "method": {"name": "r²SCAN with spin–orbit coupling", "program": "dft", "known_error": "In our tests on 11 semiconductors with no atom heavier than tellurium, r²SCAN's split-off energies were typically 5% under the measured ones (in Carrier and Wei, arXiv:cond-mat/0403409), while its gaps are usually too narrow, and its spin splittings have had only one test against measurement (Sakano et al., arXiv:1205.3005)."}, "notes": ["The bands, and so the gap, were made self-consistent with spin–orbit coupling, with no atom moved.", "The crystal has an inversion, which with time reversal keeps every level twofold, so no band's spins are split.", "The remaining notes are on the crystal's structure and ground state.", "Without spin–orbit coupling, the gap in r²SCAN+rVV10 of a halide of Tl or Pb is typically about 10% too narrow.", "With spin–orbit coupling a gap in r²SCAN+rVV10 is usually too narrow, so it needn't be nearer the real one than the gap without."], "values": {"r²SCAN_gap_without_the_coupling_eV": 2.21, "r²SCAN_gap_with_the_coupling_eV": 1.53, "valence_top_at": "Γ", "conduction_bottom_at": "Γ", "valence_spin_splitting_meV": 0, "valence_spin_splitting_coefficient_α_eV_Å": 0, "conduction_split_off_energy_eV": 1.02, "conduction_spin_splitting_meV": 0, "conduction_spin_splitting_coefficient_α_eV_Å": 0}, "structure": {"cell": {"a": 12.688, "b": 7.413, "c": 7.671, "beta": 124.59}, "sites": [["Tl", "4i", 0.2421, 0, 0.7215], ["Pb", "2a", 0, 0, 0], ["Ge", "2d", 0, 0.5, 0.5], ["Cl", "4i", 0.264, 0, 0.1597], ["Cl", "8j", 0.0604, 0.2551, 0.322]], "relaxed_in": "r²SCAN+rVV10", "starting_structure": "a calculated one from the Alexandria database"}, "ground_state": {"method": "r²SCAN+rVV10", "program": "dft", "energy_above_hull_meV_per_atom": 65, "magnetic_order": "none"}, "notes_on_the_results": {"notes": ["Without the coupling, the conduction edge at Γ has three levels within 239 meV. With it, the second pair of levels there lies 970 meV higher than the first, and the third 1.11 eV higher. That fits one threefold level which the crystal field has split, with a split-off energy of 1.02 eV, though the levels' orbitals weren't examined.", "Without the coupling, the valence edge isn't a threefold level that lies clear of the other bands, so it gets no split-off energy."]}, "run_times": {"this_property": ["r²SCAN single point, 2 runs (10 atoms): 11 s (3×3×3 k-mesh) and 23 s (5×5×5 k-mesh) on 4 vCPUs (Intel Xeon).", "r²SCAN single point with band energies (10 atoms, 3×3×3 k-mesh, bands at 77 k-points): 5 s on 16 vCPUs (AMD EPYC).", "r²SCAN single point with band energies (10 atoms, 3×3×3 k-mesh, bands at 5 k-points): 7 s on 4 vCPUs (Intel Xeon).", "r²SCAN+SOC single point with band energies (10 atoms, 3×3×3 k-mesh, with a search for the band edges over many further k-points): 6 s on 16 vCPUs (Intel Xeon).", "Together these used 5.7 vCPU-minutes."]}}